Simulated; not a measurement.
{"formula": "Ir2VGa", "space_group": "P4/mmm", "property": "plasma frequency and Fermi velocity", "method": {"name": "r²SCAN", "program": "The DFT code and BoltzTraP2 26.3.1", "known_error": "In our tests on 28 metals, its plasma frequencies missed the measured ones by 13% in the median and were mostly too high, most of all in the magnets Fe and FeSn, at 1.7 and 2.6 times the measured."}, "notes": ["BoltzTraP2 interpolated the bands from 7800 irreducible k-points. The sums over the Fermi surface are at 300 K, without spin–orbit coupling, averaged over magnetic domains. The plasma frequency is Drude's, unscreened. All electrons are taken to have one mean free path λ, which isn't calculated. Correlations that make electrons heavier are left out.", "These are the figures of the magnetic order that is given, and can change much with that order.", "The remaining notes are on the crystal's structure and ground state.", "r²SCAN can give a metal moments that are too large, or that the real one lacks, and can choose the wrong order."], "caution": "The crystal's structure or ground state is in some doubt; see the notes after the results.", "structure": {"cell": {"a": 2.822, "c": 6.927}, "sites": [["Ir", "2g", 0, 0, 0.2513], ["V", "1c", 0.5, 0.5, 0], ["Ga", "1d", 0.5, 0.5, 0.5]], "relaxed_in": "r²SCAN", "starting_structure": "a calculated one from the Alexandria database"}, "values": {"plasma_frequency_eV": 4.96, "rms_fermi_velocity_1e5_m_per_s": 5.89, "resistivity_times_mean_free_path_1e-16_ohm_m2": 13.0, "lowest_plasma_frequency_eV": 4.53, "highest_plasma_frequency_eV": 5.73, "resistivity_times_mean_free_path_along_best_axis_1e-16_ohm_m2": 10.2, "resistivity_times_mean_free_path_along_worst_axis_1e-16_ohm_m2": 15.0}, "ground_state": {"method": "r²SCAN", "program": "dft", "energy_above_hull_meV_per_atom": 7, "magnetic_order": "antiferromagnetic"}, "notes_on_the_results": {"notes": ["The plasma frequency is 4.53 eV in the ab plane and 5.73 along c, with a root mean square of 4.96. On their own k-mesh, these sums have 0.37 states per eV and atom at the Fermi level.", "The resistivity times λ is 15.0 × 10⁻¹⁶ Ω m² in the ab plane and 10.2 along c, with a harmonic mean of 13.0.", "The remaining notes are on the crystal's structure and ground state.", "In its magnetic order, a distortion shifts atoms by up to 0.03 Å, which is averaged out in the structure that is given."]}, "run_times": {"this_property": ["r²SCAN single point with band energies, 38 runs (16 atoms, 1,152 k-points, spin-polarised): from 39 s (bands at 70 k-points) to 2.1 min (bands at 320 k-points) on 16 vCPUs (AMD EPYC), summing to 49 min.", "BoltzTraP2, band interpolation and Boltzmann transport, 5 runs (16 atoms, 22 bands): from 5 s (70 irreducible k-points) to 1.7 min (2,859 irreducible k-points) on 4 vCPUs (AMD EPYC), summing to 2.5 min.", "BoltzTraP2, band interpolation and Boltzmann transport (16 atoms, 22 bands, 7,800 irreducible k-points): 4.0 min on 32 vCPUs (AMD EPYC).", "Together these used 15 vCPU-hours."]}}